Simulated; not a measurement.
{"formula": "Y7Au2S2", "space_group": "Imm2", "property": "magnetic moments under pressure", "method": {"name": "r²SCAN, from cells of slightly less and more volume with the shape and atoms relaxed, at 0 K", "program": "dft", "known_error": "In our tests of r²SCAN on three strongly magnetic metals, the net moment's fall with pressure was within 12% of the measured one in two of them, but three times too small in YFe₂, and in 29 crystals whose d ln m/d ln V was 1 or more, another meta-GGA found no magnetic order in half, and typically differed by a factor of two in the rest."}, "notes": ["The values leave out spin–orbit coupling.", "The remaining notes are on the crystal's structure and ground state.", "r²SCAN can give a metal moments that are too large, or that the real one lacks, and can choose the wrong order."], "caution": "Some of these results are doubtful; see the notes after them.", "structure": {"cell": {"a": 3.897, "b": 15.081, "c": 9.453}, "sites": [["Y", "2a", 0, 0, 0], ["Y", "4d", 0, 0.1107, 0.3972], ["Y", "4d", 0, 0.3174, 0.6045], ["Y", "4d", 0, 0.373, 0.2359], ["Au", "4d", 0, 0.2385, 0.8982], ["S", "2a", 0, 0, 0.6497], ["S", "2b", 0, 0.5, 0.7438]], "relaxed_in": "r²SCAN", "starting_structure": "a guess, made by putting other elements into a structure that a learned potential had relaxed, and scaling its cell"}, "values": {"log_moment_slope_with_log_volume": null, "hydrostatic_bulk_modulus_GPa": 66.3}, "ground_state": {"method": "r²SCAN", "program": "dft", "energy_above_hull_meV_per_atom": 97, "magnetic_order": "ferromagnetic", "kind_of_order_is_decided_in_this_method": false}, "notes_on_the_results": {"notes": ["With 2% less and more volume (steps of 0.02 in ln V), and the shape and atoms relaxed, in the same magnetic order, the pressure changes by +1.40 and −1.25 GPa, which is a bulk modulus of 66.3 GPa. Each 1% of volume changes a by 0.22%, b by 0.33% and c by 0.45%.", "The integral of the spin density's size, which is 0.32 μB per atom, changes by −0.29% when squeezed and by −0.47% when stretched. Those make no single slope, as where the spin state changes. The squeezed side alone gives a d ln m/d ln V of 0.15 and the stretched side −0.23, and neither counts as a result.", "The remaining notes are on the crystal's structure and ground state.", "The magnetic order is undecided, since the lowest states are too close to rank with confidence."]}, "run_times": {"this_property": ["r²SCAN relaxation in a fixed cell, 6 runs (11 atoms, 320 k-points, spin-polarised): from 51 s (4 steps) to 3.4 min (5 steps) on 16 vCPUs, summing to 12 min."]}}